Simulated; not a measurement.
{"formula": "Ca3Mg4Au4", "space_group": "Immm", "property": "optical response and colour of a metal", "method": {"name": "r²SCAN", "program": "dft", "known_error": "In our tests on 21 metals, its reflectance near 633 nm missed the measured one by 4 percentage points in the median, but by 19 to 28 in copper, TiN and AuAl₂, and in an earlier test by 38 in VN."}, "notes": ["The spectrum is that of independent particles, without local fields or spin–orbit coupling. The free electrons' damping isn't calculated, but taken as 0.1 eV. The transitions between bands are smeared by 0.1 eV, and their lifetimes, which would smooth peaks and dips, are left out.", "A reflectance is a flat surface's at normal incidence, and the colour is that of its mirror reflection in daylight. They and ε are means over polarisations. The film is free-standing and has that mean ε, and the sunlight is AM1.5G. The sphere is far smaller than the wavelength, and a value for a range is a mean over photon energy.", "r²SCAN puts the filled d bands of Au too high, so any transitions from them begin too low, in a true metal by some tenths of an eV.", "The lowest plasmon is taken as the first energy at which ε₁ rises through zero with an ε₂ under 2, or under 5 if that zero is sharp. The strongest peak of energy loss can lie far higher. Over 8 eV ε₁ often grazes zero, so the plasmon can be many eV wide, and another zero could have counted. Its energy hasn't been tested against measurement."], "values": {"unscreened_plasma_energy_of_free_electrons_eV": 4.04, "least_unscreened_plasma_energy_over_polarisations_eV": 3.35, "polarisation_of_plasmon_and_onset": "along a", "lowest_plasmon_eV": 9.31, "interband_onset_eV": null, "reflectance_percent": {"450 nm": 63, "550 nm": 73, "633 nm": 77, "650 nm": 78}, "permittivity_at_633_nm": {"ε1": -15, "ε2": 10}, "interband_ε2": {"0.5 eV": 101, "0.75 eV": 76, "1 eV": 47, "1.25 eV": 31, "1.5 eV": 22, "2 eV": 9.7, "3 eV": 5.2, "5 eV": 4.1}, "plasmonic_quality_−ε1/ε2_at_633_nm": 1.5, "colour_CIELAB": {"L*": 88, "a*": 1, "b*": 8, "C*": 8}, "sunlight_absorbed_by_an_opaque_piece_percent": 25, "daylight_through_a_10_nm_film_percent": 39, "width_of_hyperbolic_range_eV": 0.0, "absorption_of_a_small_sphere_in_water_um2_per_um3": {"400 to 700 nm": 26, "700 to 1350 nm": 3.3}, "mean_interband_ε2_from_800_to_2500_nm": 52}, "structure": {"cell": {"a": 4.255, "b": 7.99, "c": 14.854}, "sites": [["Ca", "2a", 0, 0, 0], ["Ca", "4j", 0.5, 0, 0.3823], ["Mg", "8l", 0, 0.3056, 0.3255], ["Au", "4h", 0, 0.1883, 0.5], ["Au", "4i", 0, 0, 0.2261]], "relaxed_in": "r²SCAN", "starting_structure": "a calculated one from the Alexandria database"}, "ground_state": {"method": "r²SCAN", "program": "dft", "energy_above_hull_meV_per_atom": 13, "magnetic_order": "none"}, "notes_on_the_results": {"notes": ["The free electrons' plasma energy is 4.04 eV (4.7 along a, 3.9 along b and 3.4 along c). The plasmon is given for light polarised along a, where the crystal conducts best. That polarisation's ε₁ first rises through zero at 4.22 eV, but with an ε₂ of 2.2 that is too damped to count as a plasmon. With such a loss a zero counts only if its width is under a fifth of its energy, and this one's width is 1.45 eV. The lowest zero that is sharp, or has little loss, is the plasmon at 9.31 eV. By axis, the lowest plasmons are: none under 8 eV (a zero at 4.22 eV is too damped) along a, none under 8 eV (a zero at 4.98 eV is too damped) along b and 4.43 eV along c.", "Up to 8 eV, the mean ε₂ of the transitions between bands has a local peak of 4.9 at 5.5 eV. For light polarised along a, the ε₂ of the transitions between bands is already over 1 at 0.3 eV, the lowest energy that is looked at, so no onset is given. A clear window, in which it stays under 1 just above the plasmon, is looked for only where the plasmon lies under 5 eV.", "At 633 nm, depending on the polarisation, it reflects 74% along a, 79% along b and 79% along c, a contrast of 4 points by the unrounded values.", "Between 0.5 and 5 eV, a small sphere of it in water absorbs with its most prominent peak at 3.68 eV, where its cross-section for each volume is 157 μm² per μm³ and ε is −3.3 + 1.9i for the polarisation that absorbs most. The sphere's plasmon needs ε₁ near −3.5 and a small ε₂.", "From 4.23 eV to 4.97 eV, ε₁ is negative for one polarisation and positive for another, and that is the widest of several such stretches. But to count as hyperbolic it has to be larger in size than ε₂ in both, and no such range is 0.05 eV wide. Within that stretch it comes nearest at 4.57 eV, where ε is 1.0 + 2.6i along a, −1.1 + 2.5i along b and 0.74 + 1.6i along c."]}, "run_times": {"this_property": ["r²SCAN single point with independent-particle optics (11 atoms, 240 k-points, 60-point k-mesh for the optics, 161 bands, k·p interpolation between the k-points): 1.9 min on 4 vCPUs (AMD EPYC)."]}}